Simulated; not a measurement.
{"formula": "CuFeO", "space_group": "P4/nmm", "property": "magnetic ordering temperature, exchange couplings and magnons", "method": {"name": "r²SCAN linear response, with a classical Monte Carlo", "program": "The DFT code and UppASD 6.0.2"}, "notes": ["These values belong to the calculated collinear order, which may well not be the real one, and another order would have others.", "The spins are turned slightly, with all the electrons free to relax, and the energy is mapped on E = −Σ J e·e over pairs of unit vectors, so a positive J favours parallel spins.", "The model leaves out anisotropy, which can hold a collinear order against a small gain.", "The Curie–Weiss temperature is much rougher than an ordering temperature, and can have the wrong sign where couplings compete.", "A coupling's neighbours are the number of such pairs that an atom of its first site has, on average.", "The remaining notes are on the crystal's structure and ground state.", "r²SCAN binds monovalent Cu in oxides too weakly against divalent Cu and the metal, by about 0.1 eV for each Cu atom in our test against measurement. So it makes Cu₂O unstable against CuO and Cu, though the real one is stable.", "Without a U, r²SCAN can turn an insulating oxide or halide with moments into a metal.", "r²SCAN can give a metal moments that are too large, or that the real one lacks, and can choose the wrong order.", "r²SCAN puts the magnetic metals Cr, Fe and Co too low in energy beside many of their compounds, so this crystal's energy above the hull may be too high."], "caution": "Some of these results are doubtful; see the notes after them.", "values": {"neel_temperature_K": null, "mean_field_temperature_K": null, "curie_weiss_temperature_K": -164, "model_keeps_the_order": false, "magnon_bandwidth_meV": null, "mean_spins_with_what_they_induce_μB": {"Fe": 4.02}, "chief_couplings": [{"pair": "Fe–Fe", "distance_Å": 2.94, "neighbours": 4, "spins": "parallel", "J_meV": 38.1}, {"pair": "Fe–Fe", "distance_Å": 3.32, "neighbours": 4, "spins": "opposed", "J_meV": -4.1}, {"pair": "Fe–Fe", "distance_Å": 4.16, "neighbours": 4, "spins": "parallel", "J_meV": -29.5}, {"pair": "Fe–Fe", "distance_Å": 5.0, "neighbours": 4, "spins": "opposed", "J_meV": -13.9}, {"pair": "Fe–Fe", "distance_Å": 5.89, "neighbours": 4, "spins": "parallel", "J_meV": 0.9}, {"pair": "Fe–Fe", "distance_Å": 7.12, "neighbours": 2, "spins": "parallel", "J_meV": -9.1}]}, "structure": {"origin_choice": 2, "cell": {"a": 2.945, "c": 7.123}, "sites": [["Cu", "2c", 0.25, 0.25, 0.0833], ["Fe", "2c", 0.25, 0.25, 0.6811], ["O", "2c", 0.25, 0.25, 0.3734]], "relaxed_in": "r²SCAN", "starting_structure": "a calculated one from the Alexandria database"}, "ground_state": {"method": "r²SCAN", "program": "dft", "energy_above_hull_meV_per_atom": 286, "magnetic_order": "antiferromagnetic"}, "notes_on_the_results": {"notes": ["An oxide or a halide without a gap is often a false metal, whose couplings can be far from the real crystal's.", "In this calculation it is a metal. The moment on O (0.21 μB) counts as induced, and not as a spin. Induced moments are by Hirshfeld's partitioning.", "All of one atom's couplings add up to: Fe +95.4 meV. In such a sum each counts as positive where it favours this order. The model fades them out between 12 and 24 Å, and each sum is of the faded ones, though the chief couplings are given whole. In the model, parallel spins lie 69 meV per spin above this order, with the structure held.", "Cooled in UppASD, the model ends in a spiral or canted state, 25 meV per spin below this order. That gain is 34.4% of the cooled state's energy. In that state the Fe–Fe pairs at 2.94 Å that are parallel in this order have a mean cosine of +0.07, and the Fe–Fe pairs at 4.16 Å that are parallel in this order have a mean cosine of −0.87.", "In a classical Monte Carlo (UppASD) the cooled state orders at 288 K, against 562 K in mean field. Since that state isn't the collinear order that was calculated, neither of its temperatures is given as a value. Couplings from small turns may not hold so far from the calculated order, so they suggest only that turning some spins would lower it.", "The response is on a k-mesh of 2,023 points, with a smearing of 0.1 eV.", "A metal's distant couplings converge slowly. In our test on 142 metals of up to 16 atoms, by the force theorem, a k-mesh 1.5 times as fine, with the couplings faded out by 36 Å, changed the mean-field temperature by a median 1%. It changed those stiffnesses and magnon speeds that we would give as values by a median 3%, and one in ten by over 14%, and it reversed the order's stability against small turns in 9 of the metals.", "The remaining notes are on the crystal's structure and ground state.", "The crystal's relaxation began in space group Pmmn with 6 atoms in the primitive cell, and ended within 0.03 Å of the higher symmetry of space group P4/nmm."]}, "run_times": {"this_property": ["r²SCAN single point (6 atoms, 256 k-points, spin-polarised, light settings): 4 s on 4 vCPUs (AMD EPYC).", "r²SCAN single point with exchange couplings (6 atoms, 2,023 k-points, spin-polarised): 11 min on 8 vCPUs (Intel Xeon).", "UppASD, classical Heisenberg Monte Carlo temperature scan with the model's ground state (2 spins and 1,890 couplings per cell, supercells of some thousands of spins): 7.2 min on 4 vCPUs (AMD EPYC).", "Together these used 1.9 vCPU-hours."]}}